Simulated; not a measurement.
{"formula": "Ba2YGaTe5", "space_group": "Cmc2_1", "property": "point defect", "of": {"defect": "Te vacancy", "site": ["Te", "4a", 0, 0.4984, 0.9207]}, "method": {"name": "HSE06 supercell at one k-point, with the atoms held where r²SCAN+rVV10 left them after a search in PBEsol, and corrected for its size", "program": "VASP 6.6.1, with our DFT code for the band gap and the permittivities, and pydefect 0.10.1 for the correction", "known_error": "Seven anion vacancies' levels were 0.5 eV from measured ones on average."}, "notes": ["Only the nearest neighbours are listed, so longer bonds may be left out.", "The remaining notes are on the crystal's structure and ground state.", "Without spin–orbit coupling, a narrow gap in r²SCAN+rVV10 of a compound of Sb, Te, Hg or Tl can be too wide as well as too narrow.", "With spin–orbit coupling a gap in r²SCAN+rVV10 is usually too narrow, so it needn't be nearer the real one than the gap without."], "caution": "Some of these results are doubtful; see the notes after them.", "values": {"host_band_gap_eV": 1.08, "stable_charges": [2, 0], "further_charges_may_be_stable": true, "transition_levels": [{"charges": "+2/0", "above_valence_band_eV": 0.47, "below_conduction_band_eV": 0.61}]}, "structure": {"cell": {"a": 4.467, "b": 20.16, "c": 14.149}, "sites": [["Ba", "4a", 0, 0.1215, 0], ["Ba", "4a", 0, 0.1268, 0.3612], ["Y", "4a", 0, 0.204, 0.6625], ["Ga", "4a", 0, 0.4405, 0.2609], ["Te", "4a", 0, 0.0439, 0.653], ["Te", "4a", 0, 0.2969, 0.0175], ["Te", "4a", 0, 0.3126, 0.3168], ["Te", "4a", 0, 0.3518, 0.6795], ["Te", "4a", 0, 0.4984, 0.9207]], "relaxed_in": "r²SCAN+rVV10", "starting_structure": "a measured one from the Crystallography Open Database"}, "ground_state": {"method": "r²SCAN+rVV10", "program": "our DFT code", "energy_above_hull_meV_per_atom": 0, "magnetic_order": "none"}, "notes_on_the_results": {"notes": ["Charges from +2 to 0 were calculated, in a supercell of 54 atoms whose images lie 12.1 Å apart. There, at one mean-value k-point, away from Γ, VASP relaxed eight defect structures with PBEsol, and then, with r²SCAN+rVV10, the best at each charge that the defect held. A relaxation stops, often at its first step in the second functional, once it is predicted to gain under 4 meV more in the first or 8 meV in the second, and that gain is counted. One that runs out of steps may have up to 50 meV left. The size correction (after Kumagai and Oba) uses a static permittivity of 13.4 to 14.4 by axis. Of three sites it is on the one that is lowest at a charge of +2, by 0.18 and 0.47 eV in PBEsol. Its other charges were started only there, and on another site its levels may differ. Of the five sites that Te has, only three were calculated.", "VASP then ran HSE06 on three of the defect's structures and on the perfect cell, with the atoms held. Those are the states that were stable in r²SCAN or might become so, and the hybrid hasn't tested any other charge. The valence-band top is the perfect cell's highest level, moved by r²SCAN's step from its k-point to the true top, and the gap of 1.1 eV is HSE06's by our DFT code. These values leave out spin–orbit coupling, which narrows the ground state's gap by 0.23 eV.", "As the Fermi level rises through the gap, the defect's charge goes from +2 to 0. (+2/0) lies 0.47 eV above the valence-band top and 0.61 eV below the conduction-band bottom. It takes more than one electron at once (negative U), and there the charge +1 lies 0.20 eV higher. No negative state was found to be stable in the gap.", "Counting from the valence-band top, the study from r²SCAN+rVV10's energies, in the same gap, has (+2/0) at 0.36 eV.", "At a charge of +2, one Ga atom nearby moves 1.3 Å away from the site, and then has 4 Te at 2.61 to 2.89 Å. At a charge of 0, its nearest Ga (at first 2.58 Å away) moves about 0.65 Å inwards.", "No run was made at a negative charge, since the search stops where PBEsol shows no level of the defect's own for more electrons, so such a state isn't ruled out."]}, "run_times": {"this_property": ["Our DFT code, r²SCAN single point (18 atoms, 20 k-points): 29 s on 4 vCPUs (AMD EPYC).", "Our DFT code, r²SCAN single point (18 atoms, 81 k-points): 22 s on 16 vCPUs (AMD EPYC).", "Our DFT code, r²SCAN single point with band energies, 2 runs (18 atoms, 40 k-points): 23 s (bands at 16 k-points) and 54 s (bands at 66 k-points) on 16 vCPUs (AMD EPYC).", "Our DFT code, r²SCAN single point with band energies (18 atoms, 40 k-points, bands at 4 k-points): 37 s on 4 vCPUs (AMD EPYC 9R45).", "Our DFT code, HSE06 single point with band energies (18 atoms, 24 k-points, bands at 1 k-point): 4.0 min on 32 vCPUs (AMD EPYC).", "Our DFT code, r²SCAN DFPT Γ-point phonons, permittivity and Born charges with their ground state (18 atoms, 81 k-points, further k-points of its own for the field's response): 16 s on one H100 GPU.", "pydefect, finite-size charge corrections, 10 runs: 2 to 3 s each on 4 vCPUs, summing to 25 s.", "Its runs, timed or not, include those on the perfect crystal, and the semilocal search for the defect's structures."]}}